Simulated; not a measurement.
{"formula": "InCrTeO6", "space_group": "P-31c", "property": "magnetocrystalline anisotropy and orbital moments", "method": {"name": "r²SCAN with spin–orbit coupling, in the projected form, by second variation", "program": "dft", "known_error": "On insulators with first-row d³ or high-spin d⁵ ions in our tests, it missed the measured anisotropy by up to 0.35 meV per magnetic atom. On eight of those in the DFT code, second variation missed by up to 0.13 meV, which was half of that crystal's measured value, and gave the wrong sign for one with a tiny anisotropy. r²SCAN has no unique form for spins that can tilt. On 60 random magnets with small cells, in the DFT code but with older PAW data and coarser k-meshes, the spin–orbit part in its multicollinear form, which we trust less, differed from the projected form's by a median of 21%, and had the other sign for 6. In the projected form, second variation came within 10% of self-consistent runs for 56 of the 58 of those that had both."}, "notes": ["These values belong to the calculated collinear order, which may well not be the real one, and another order would have others.", "Spin–orbit coupling is added to the collinear state by second variation. In r²SCAN the spin moments within atomic spheres are Cr ±2.38 μB. This calculation leaves out the U, so its moments and gap differ from the ground state's. Without spin–orbit coupling, and on a rough k-mesh, the gap is about 1.5 eV.", "The anisotropy is for 0 K, and includes the dipolar energy. We haven't tested the orbital moments against measurements.", "The remaining notes are on the crystal's structure and ground state.", "In our tests on oxides, the gap in r²SCAN with a U missed measured ones by 0.5 eV on average, and was about as often too wide as too narrow.", "r²SCAN+U can choose the wrong magnetic order, or give one to a crystal that really has none."], "structure": {"cell": {"a": 5.097, "c": 9.161}, "sites": [["In", "2b", 0, 0, 0], ["Cr", "2c", "1/3", "2/3", 0.25], ["Te", "2d", "2/3", "1/3", 0.25], ["O", "12i", 0.0077, 0.3594, 0.6351]], "relaxed_in": "r²SCAN+U (U = 1 eV on Cr)", "starting_structure": "a calculated one from the Open Quantum Materials Database"}, "values": {"anisotropy_constant_MJ_per_m3": 0.1, "anisotropy_energy_meV_per_magnetic_atom": 0.067, "easy_axis": "[−0.03 0 1]", "hard_axis": "[120]", "direction_is_clear_of_the_known_error": false, "orbital_moments_μB": {"spins along [−0.03 0 1]": {"Cr": -0.025}, "spins along [1 0 0.01]": {"Cr": -0.023}}}, "ground_state": {"method": "r²SCAN+U", "program": "dft", "energy_above_hull_meV_per_atom": 13, "magnetic_order": "antiferromagnetic"}, "notes_on_the_results": {"notes": ["In the calculated order, spins are opposed in 2/3 of the Cr–Cr pairs at 5.10 Å and in 1/3 at 5.44 Å. The real crystal's pattern can be another.", "The easiest direction comes out as [−0.03 0 1]. Spins along [1 0 0.01] cost 0.067 meV per magnetic atom more, and along [120], the hardest, 0.088. The barrier between the first two is K = 0.105 MJ/m³. In our tests on insulators semilocal functionals have missed by as much as this K, so which direction is easiest is in some doubt. The order has less symmetry than the crystal, and this is for the domain whose spins are reversed by the shortest step along [110] and kept by that along a.", "In meV per magnetic atom, the energy along [1 0 0.01] less that along [−0.03 0 1] is made of +0.071 from spin–orbit coupling in second variation and −0.003 from the dipolar fields between the atoms (without a sample's shape). Half the change in each element's spin–orbit energy is In −0.003, Cr +0.062, Te +0.011, O +0.002. That splits what two elements cause together equally between them, and would add up to the first part if second order were exact.", "Orbital moments are means over a site's atoms, projected on orthogonalised (Löwdin) atomic orbitals, in second variation, and positive where parallel to the atom's spin.", "The dipolar part is summed over the spin density of the run without spin–orbit coupling. It leaves out each atom's field on itself, taking an atom to be all the points that lie nearest to it. With touching spheres as the atoms, it would be +0.002 meV per magnetic atom, in place of −0.003.", "In its projected form, r²SCAN sees the spin density only along the direction that is being tested, so a tilt of the spins away from that direction has no exchange field.", "The finest k-mesh has 192 points, with a smearing of 0.05 eV. The directions are compared by their free energies at that smearing. The PAW data and the cutoff, of 594 eV, are the defaults of the DFT code."]}, "run_times": {"this_property": ["r²SCAN single point (36 atoms, 24 k-points, spin-polarised): 17 s on 8 vCPUs (Intel Xeon).", "NumPy and SciPy, dipolar sum over the spin density: 16 s on 8 vCPUs (Intel Xeon).", "r²SCAN single point with force-theorem magnetic anisotropy, continued from the converged state, 2 runs (36 atoms, 24 k-points, spin-polarised): 70 s and 3.3 min (192-point k-mesh for the non-self-consistent bands) on 8 vCPUs (Intel Xeon).", "Together these used 40 vCPU-minutes."]}}